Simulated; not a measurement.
{"formula": "YCd2NpO6", "space_group": "R3", "property": "orbital make-up of the electronic states", "method": {"name": "r²SCAN+U (U = 1 eV on Np), with Löwdin's projections of the states", "program": "dft", "known_error": "We haven't tested it with a U on an f shell, and without a U another choice of orbitals often changes a share by 10 to 60% of itself, and typically moves a centre by 0.1 eV, or by 0.3 for an early metal's d and 0.7 for a metal's p."}, "notes": ["The DFT code projects the states on free atoms' orbitals, made orthogonal by Löwdin's method, and our own script averages over energy, so counts and shares are approximate.", "A shell's centre is the mean energy of the middle 80% of its filled states, over all its element's atoms, and its marks are the means around their 10% and 90% points. Its count includes its share of the bonds, so a formally empty shell has one too.", "What a shell has below the lowest energy that is counted, as in the 2s bands of N, O and F, is left out, so its count can be short.", "In our tests against measurement (in arXiv:1505.05245 and arXiv:2007.11150), r²SCAN put the d states of Zn and Cd 1.6 to 3.2 eV too high.", "Energies are from the valence-band top, and states are counted down to −12 eV, or −17 for Cd 4d. A shell may have gaps between its marks, so its centre is a mean and needn't be a level. Weight in a distant band can pull a mark far out, and the centre too.", "The U lowers the filled states of the shell that it acts on and raises the empty ones, so these figures depend on its size.", "In reality the 5f states of Np are much changed by spin–orbit coupling and by correlation, which are left out, so their figures are only a rough guide.", "The shares of the highest filled and the lowest empty state are means over any states that are degenerate with them. Those within 0.3 eV can differ, since a flatter band nearby can outweigh that state.", "The rest of the states lies in shells that aren't named, such as most elements' outer s, or in no orbital, as between the atoms. Most metals' empty p shells aren't projected on, so their neighbours' counts and shares take in part of that weight.", "The d shells of Y and Np are wide enough to take in part of the neighbours' states, so their weight in the filled states can be too high.", "The remaining notes are on the crystal's structure and ground state.", "The ground state's moments on neptunium are the spins alone, without the orbital moments that spin–orbit coupling brings. The real moments on neptunium, and their order, may be quite different, or they may vanish.", "With spin–orbit coupling a gap in r²SCAN+U is usually too narrow, so it needn't be nearer the real one than the gap without.", "r²SCAN+U can choose the wrong magnetic order, or give one to a crystal that really has none."], "caution": "The crystal's structure or ground state is in some doubt; see the notes after the results.", "values": {"filled_shells": {"Y 4d": {"electrons_per_atom": 1.2, "centre_eV": -3.58, "lower_mark_eV": -5.4, "upper_mark_eV": -2.0}, "Cd 4d": {"electrons_per_atom": 9.9, "centre_eV": -7.49, "lower_mark_eV": -7.7, "upper_mark_eV": -6.3}, "Np 6d": {"electrons_per_atom": 1.6, "centre_eV": -4.06, "lower_mark_eV": -5.8, "upper_mark_eV": -2.6}, "Np 5f": {"electrons_per_atom": 3.6, "centre_eV": -1.61, "lower_mark_eV": -3.5, "upper_mark_eV": -0.1}, "O 2p": {"electrons_per_atom": 4.9, "centre_eV": -2.83, "lower_mark_eV": -4.9, "upper_mark_eV": -1.5}}, "shares_within_0.3_eV_of_the_valence_band_top_percent": {"Np 5f": 74, "O 2p": 22, "Y 4d": 1, "Cd 4d": 1, "the rest": 3}, "shares_within_0.3_eV_of_the_conduction_band_bottom_percent": {"Np 5f": 80, "O 2p": 13, "Y 4d": 2, "the rest": 5}, "shares_of_the_highest_filled_state_percent": {"Np 5f": 69, "O 2p": 28, "Cd 4d": 1, "the rest": 2}, "shares_of_the_lowest_empty_state_percent": {"Np 5f": 67, "O 2p": 12, "Y 4d": 1, "the rest": 19}, "other_spins_edge_below_the_valence_band_top_eV": 1.21, "other_spins_edge_above_the_conduction_band_bottom_eV": 0.23, "top_and_bottom_have_opposite_spins": false}, "structure": {"cell": {"a": 5.706, "c": 15.213}, "sites": [["Y", "3a", 0, 0, 0], ["Cd", "3a", 0, 0, 0.216], ["Cd", "3a", 0, 0, 0.7215], ["Np", "3a", 0, 0, 0.5046], ["O", "9b", 0.0101, 0.3768, 0.7648], ["O", "9b", 0.0205, 0.7193, 0.5952]], "relaxed_in": "r²SCAN+U (U = 1 eV on Np)", "starting_structure": "a calculated one from the Alexandria database"}, "ground_state": {"method": "r²SCAN+U", "program": "dft", "energy_above_hull_meV_per_atom": 74, "magnetic_order": "ferromagnetic", "kind_of_order_is_decided_in_this_method": false}, "notes_on_the_results": {"notes": ["The remaining notes are on the crystal's structure and ground state.", "The magnetic order is undecided, since the lowest states are too close to rank with confidence.", "The gap depends on the order: in r²SCAN+U and on the same k-points, another state, with opposed spins and no net moment, has a gap that is 0.10 eV wider.", "The electrons with a U may settle in several states, and this is the lowest that a search found in this cell."]}, "run_times": {"this_property": ["r²SCAN+U single point with density of states (10 atoms, 6×6×6 k-mesh, 12×12×12 k-mesh for the density of states, spin-polarised): 1.8 min on 16 vCPUs (Intel Xeon)."]}}